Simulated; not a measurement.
{"formula": "RbNaZnBr4", "space_group": "P2_1/m", "property": "electric field gradients and quadrupole couplings", "method": {"name": "r²SCAN+rVV10", "program": "dft", "known_error": "In our tests on 74 crystals, 83 quadrupole couplings of various elements lay typically 10% from the measured ones, and within 25% four times in five, though small ones can be far off."}, "notes": ["The gradients are for atoms at rest. Vzz is the tensor's principal value of largest size. A coupling is the size of eQVzz/h, for the isotope's tabulated quadrupole moment Q (Stone, IAEA, INDC(NDS)-0833, 2021). A site's number counts its element's sites in the structure's order.", "The remaining notes are on the crystal's structure and ground state.", "The gap of a halide in r²SCAN+rVV10 is typically 25 to 35% too narrow, by our tests."], "structure": {"cell": {"a": 6.887, "b": 7.321, "c": 9.049, "beta": 108.11}, "sites": [["Rb", "2e", 0.2406, 0.25, 0.0578], ["Na", "2e", 0.2249, 0.25, 0.556], ["Zn", "2e", 0.7813, 0.25, 0.6764], ["Br", "2e", 0.5531, 0.25, 0.4187], ["Br", "2e", 0.6002, 0.25, 0.8648], ["Br", "4f", 0.0147, -0.005, 0.722]], "relaxed_in": "r²SCAN+rVV10", "starting_structure": "a calculated one from the Alexandria database"}, "values": {"sites": {"Rb": {"Vzz_1e21_V_per_m2": -2.35, "asymmetry": 0.33, "isotope": "87Rb", "quadrupole_coupling_size_MHz": 7.57, "highest_NQR_line_MHz": 3.85}, "Na": {"Vzz_1e21_V_per_m2": -0.53, "asymmetry": 0.26, "isotope": "23Na", "quadrupole_coupling_size_MHz": 1.33, "highest_NQR_line_MHz": 0.67}, "Zn": {"Vzz_1e21_V_per_m2": -1.1, "asymmetry": 0.74, "isotope": "67Zn", "quadrupole_coupling_size_MHz": 3.25, "highest_NQR_line_MHz": 0.898}, "Br1": {"Vzz_1e21_V_per_m2": 23.5, "asymmetry": 0.17, "Vzz_axis": "towards a neighbouring Zn", "isotope": "79Br", "quadrupole_coupling_size_MHz": 175, "highest_NQR_line_MHz": 88.0}, "Br2": {"Vzz_1e21_V_per_m2": 21.1, "asymmetry": 0.07, "Vzz_axis": "towards a neighbouring Zn", "isotope": "79Br", "quadrupole_coupling_size_MHz": 157, "highest_NQR_line_MHz": 78.8}, "Br3": {"Vzz_1e21_V_per_m2": 17.7, "asymmetry": 0.08, "Vzz_axis": "towards a neighbouring Zn", "isotope": "79Br", "quadrupole_coupling_size_MHz": 132, "highest_NQR_line_MHz": 66.2}}}, "ground_state": {"method": "r²SCAN+rVV10", "program": "dft", "energy_above_hull_meV_per_atom": 14, "magnetic_order": "none"}, "notes_on_the_results": {"notes": ["By Löwdin's projections, Br1's p orbital along the axis of Vzz holds 1.79 electrons, and the two across it 1.95 each on average; Br2's p orbital along the axis of Vzz holds 1.80 electrons, and the two across it 1.95 each on average; Br3's p orbital along the axis of Vzz holds 1.80 electrons, and the two across it 1.94 each on average. These counts move charge from anions to cations, so they compare only between sites with like neighbours, and to about 0.03 electron. In our tests an imbalance of under 0.2 electron followed the gradient poorly."]}, "run_times": {"this_property": ["r²SCAN+rVV10 single point with electric field gradients (14 atoms, 90 k-points): 12 s on 16 vCPUs (Intel Xeon).", "r²SCAN+rVV10 single point (14 atoms, 90 k-points): 25 s on 16 vCPUs (Intel Xeon).", "Together these used 9.9 vCPU-minutes."]}}